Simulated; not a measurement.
{"formula": "YB6", "space_group": "Pm-3m", "property": "sound speeds, the Debye temperature, and rough estimates of the thermal conductivity", "method": {"name": "Christoffel's equation for sound, starting from the crystal as relaxed in r²SCAN+rVV10", "program": "dft", "run_in": "r²SCAN+rVV10", "by_quantity": ["Debye temperature, longitudinal speed of sound, transverse speed of sound: r²SCAN+rVV10, from the elastic constants"], "in_general": "The elastic constants, from strained cells in the ground state's own method, give the speeds and the Debye temperature. Cahill's model gives the conductivity of a glass, and Slack's formula a rough one for the crystal, with no scattering calculated and the anharmonicity guessed from Poisson's ratio. In our test on 51 measured crystals, with r²SCAN's elastic constants, Slack's was typically off by a factor of 2.6, either way. The ground state's own program gives the stresses. Our own scripts fit the elastic constants to them, and apply the published formulas."}, "structure": {"cell": {"a": 4.085}, "sites": [["Y", "1a", 0, 0, 0], ["B", "6f", 0.1988, 0.5, 0.5]], "relaxed_in": "r²SCAN+rVV10", "starting_structure": "a calculated one from the Materials Project"}, "values": {"longitudinal_sound_speed_of_a_polycrystal_in_km/s": 8.9, "shear_sound_speed_of_a_polycrystal_in_km/s": 4.81, "Debye_mean_of_the_sound_speeds_in_km/s": 4.9, "highest_sound_speed_in_any_direction_in_km/s": 11.39, "lowest_sound_speed_in_any_direction_in_km/s": 3.24, "acoustic_impedance_of_a_polycrystal_in_MRayl": 33.4, "Debye_temperature_from_the_elastic_constants_in_K": 683, "least_lattice_thermal_conductivity_at_300_K_by_Cahill's_model_in_W/(m_K)": 1.57, "lattice_thermal_conductivity_at_300_K_by_Slack's_formula_in_W/(m_K)": null}, "notes_on_the_results": {"notes": ["Sound, from the elastic constants by the DFT code's r²SCAN+rVV10: in a polycrystal 8.90 km/s lengthwise and 4.81 in shear, from a bulk modulus of 181 GPa, a shear modulus of 86.8 GPa and a density of 3.75 g/cm³. Its acoustic impedance is 33.4 MRayl.", "The three waves' speeds in km/s are 11.39, 3.24 and 3.24 along a. Over all directions they range from 3.24 to 11.39.", "Debye temperature: 683 K, from a mean speed of 4.90 km/s, which is over the single crystal's directions and weights the slowest waves most.", "Cahill's model gives 1.57 W/(m K) at 300 K for the conductivity that its lattice would have as a glass, which is roughly the least that it could have.", "In r²SCAN+rVV10 it is a metal, whose electrons carry and scatter heat, so Slack's estimate is left out."]}, "run_times": {"this_calculation": ["r²SCAN+rVV10 relaxation in a fixed cell for the elastic constants, 2 runs (7 atoms, 17×17×17 k-mesh, 5 steps): 18 to 19 s each on 16 vCPUs (AMD EPYC)."]}}